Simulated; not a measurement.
{"formula": "TaNbGe", "space_group": "Fmmm", "property": "optical response and colour of a metal", "method": {"name": "r²SCAN", "program": "dft", "known_error": "In our tests on 21 metals, its reflectance near 633 nm missed the measured one by 4 percentage points in the median, but by 19 to 28 in copper, TiN and AuAl₂, and in an earlier test by 38 in VN."}, "notes": ["The spectrum is that of independent particles, without local fields or spin–orbit coupling. The free electrons' damping isn't calculated, but taken as 0.1 eV. The transitions between bands are smeared by 0.1 eV, and their lifetimes, which would smooth peaks and dips, are left out.", "A reflectance is a flat surface's at normal incidence, and the colour is that of its mirror reflection in daylight. They and ε are means over polarisations. The film is free-standing and has that mean ε, and the sunlight is AM1.5G. The sphere is far smaller than the wavelength, and a value for a range is a mean over photon energy.", "The lowest plasmon is taken as the first energy at which ε₁ rises through zero with an ε₂ under 2, or under 5 if that zero is sharp. The strongest peak of energy loss can lie far higher. Over 8 eV ε₁ often grazes zero, so the plasmon can be many eV wide, and another zero could have counted. Its energy hasn't been tested against measurement."], "caution": "The crystal's structure or ground state is in some doubt; see the notes after the results.", "structure": {"cell": {"a": 5.277, "b": 8.75, "c": 8.776}, "sites": [["Ta", "8i", 0, 0, 0.16], ["Nb", "8h", 0, 0.3397, 0], ["Ge", "8f", 0.25, 0.25, 0.25]], "relaxed_in": "r²SCAN", "starting_structure": "a calculated one from the Alexandria database"}, "values": {"unscreened_plasma_energy_of_free_electrons_eV": 3.46, "least_unscreened_plasma_energy_over_polarisations_eV": 3.03, "polarisation_of_plasmon_and_onset": "along a", "lowest_plasmon_eV": 20.13, "interband_onset_eV": null, "reflectance_percent": {"450 nm": 52, "550 nm": 54, "633 nm": 55, "650 nm": 54}, "permittivity_at_633_nm": {"ε1": 5.4, "ε2": 25}, "interband_ε2": {"0.5 eV": 69, "0.75 eV": 44, "1 eV": 29, "1.25 eV": 24, "1.5 eV": 25, "2 eV": 25, "3 eV": 16, "5 eV": 11}, "colour_CIELAB": {"L*": 79, "a*": 0, "b*": 2, "C*": 2}, "sunlight_absorbed_by_an_opaque_piece_percent": 44, "daylight_through_a_10_nm_film_percent": 19, "width_of_hyperbolic_range_eV": 0.0, "absorption_of_a_small_sphere_in_water_um2_per_um3": {"400 to 700 nm": 12, "700 to 1350 nm": 5.1}, "mean_interband_ε2_from_800_to_2500_nm": 35}, "ground_state": {"method": "r²SCAN", "program": "dft", "energy_above_hull_meV_per_atom": 90, "magnetic_order": "none"}, "notes_on_the_results": {"notes": ["The free electrons' plasma energy is 3.46 eV (4.0 along a, 3.0 along b and 3.3 along c). The plasmon is given for light polarised along a, where the crystal conducts best. That polarisation's ε₁ first rises through zero at 1.27 eV, but with an ε₂ of 17 that is too damped to count as a plasmon. The lowest zero that is sharp, or has little loss, is the plasmon at 20.13 eV.", "Up to 8 eV, the mean ε₂ of the transitions between bands has a local peak of 12 at 6.6 eV. For light polarised along a, the ε₂ of the transitions between bands is already over 1 at 0.3 eV, the lowest energy that is looked at, so no onset is given. A clear window, in which it stays under 1 just above the plasmon, is looked for only where the plasmon lies under 5 eV.", "At 633 nm, by axis, ε is 11 + 20i along a, 3.8 + 28i along b and 1.5 + 29i along c. Depending on the polarisation, it reflects 48% along a, 57% along b and 59% along c, a contrast of 10 points by the unrounded values.", "The absorption of a small sphere of it in water has no strong, clear peak between 0.5 and 5 eV, but rises to 42 μm² per μm³ by 5 eV. The sphere's plasmon needs ε₁ near −3.5 and a small ε₂.", "From 2.24 eV to 4.51 eV, ε₁ is negative for one polarisation and positive for another, and that is the widest of several such stretches. But to count as hyperbolic it has to be larger in size than ε₂ in both, and no such range is 0.05 eV wide. Within that stretch it comes nearest at 2.96 eV, where ε is 2.7 + 15i along a, −2.3 + 16i along b and −0.85 + 17i along c.", "The remaining notes are on the crystal's structure and ground state.", "The crystal lies 90 meV per atom above another structure of this formula, one built by analogy with a form of NbPtGe, in space group Pnma."]}, "run_times": {"this_property": ["r²SCAN single point with independent-particle optics (6 atoms, 576 k-points, 288-point k-mesh for the optics, 92 bands, k·p interpolation between the k-points): 80 s on 4 vCPUs (Intel Xeon)."]}}